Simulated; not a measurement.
{"formula": "BiSc5Se4", "space_group": "Immm", "property": "optical response and colour of a metal", "method": {"name": "r²SCAN", "program": "dft", "known_error": "In our tests on 21 metals, its reflectance near 633 nm missed the measured one by 4 percentage points in the median, but by 19 to 28 in copper, TiN and AuAl₂, and in an earlier test by 38 in VN."}, "notes": ["The spectrum is that of independent particles, without local fields or spin–orbit coupling. The free electrons' damping isn't calculated, but taken as 0.1 eV. The transitions between bands are smeared by 0.1 eV, and their lifetimes, which would smooth peaks and dips, are left out.", "A reflectance is a flat surface's at normal incidence, and the colour is that of its mirror reflection in daylight. They and ε are means over polarisations. The film is free-standing and has that mean ε, and the sunlight is AM1.5G. The sphere is far smaller than the wavelength, and a value for a range is a mean over photon energy. The dip is the lowest clear local minimum from 390 to 750 nm, and its place is only rough.", "The lowest plasmon is taken as the first energy at which ε₁ rises through zero with an ε₂ under 2, or under 5 if that zero is sharp. The strongest peak of energy loss can lie far higher. Over 8 eV ε₁ often grazes zero, so the plasmon can be many eV wide, and another zero could have counted. Its energy hasn't been tested against measurement."], "values": {"unscreened_plasma_energy_of_free_electrons_eV": 4.33, "least_unscreened_plasma_energy_over_polarisations_eV": 3.35, "polarisation_of_plasmon_and_onset": "along b", "lowest_plasmon_eV": 18.01, "interband_onset_eV": null, "reflectance_percent": {"450 nm": 27, "550 nm": 24, "633 nm": 27, "650 nm": 28}, "permittivity_at_633_nm": {"ε1": 1.1, "ε2": 4.9}, "dip_in_reflectance": {"wavelength_nm": 530, "reflectance_percent": 24}, "interband_ε2": {"0.5 eV": 40, "0.75 eV": 14, "1 eV": 7.0, "1.25 eV": 5.6, "1.5 eV": 4.6, "2 eV": 4.7, "3 eV": 6.6, "5 eV": 8.0}, "colour_CIELAB": {"L*": 57, "a*": 5, "b*": -2, "C*": 5}, "sunlight_absorbed_by_an_opaque_piece_percent": 51, "daylight_through_a_10_nm_film_percent": 60, "width_of_hyperbolic_range_eV": 0.0, "absorption_of_a_small_sphere_in_water_um2_per_um3": {"400 to 700 nm": 20, "700 to 1350 nm": 18}, "mean_interband_ε2_from_800_to_2500_nm": 11}, "structure": {"cell": {"a": 3.942, "b": 5.602, "c": 19.67}, "sites": [["Bi", "2a", 0, 0, 0], ["Sc", "2d", 0.5, 0, 0.5], ["Sc", "4j", 0.5, 0, 0.1108], ["Sc", "4j", 0.5, 0, 0.301], ["Se", "4i", 0, 0, 0.2047], ["Se", "4i", 0, 0, 0.3991]], "relaxed_in": "r²SCAN", "starting_structure": "a calculated one from the Alexandria database"}, "ground_state": {"method": "r²SCAN", "program": "dft", "energy_above_hull_meV_per_atom": 63, "magnetic_order": "none"}, "notes_on_the_results": {"notes": ["The free electrons' plasma energy is 4.33 eV (4.5 along a, 5.0 along b and 3.3 along c). The plasmon is given for light polarised along b, where the crystal conducts best. That polarisation's ε₁ first rises through zero at 1.73 eV, but with an ε₂ of 4.1 that is too damped to count as a plasmon. With such a loss a zero counts only if its width is under a fifth of its energy, and this one's width is 0.70 eV. The lowest zero that is sharp, or has little loss, is the plasmon at 18.01 eV.", "Up to 8 eV, the mean ε₂ of the transitions between bands has local peaks of 6.6 at 3.0 eV, 8.1 at 5.6 eV and 7.1 at 7.5 eV. For light polarised along b, the ε₂ of the transitions between bands is already over 1 at 0.3 eV, the lowest energy that is looked at, so no onset is given. A clear window, in which it stays under 1 just above the plasmon, is looked for only where the plasmon lies under 5 eV.", "At 633 nm, by axis, ε is 0.75 + 5.0i along a, 2.6 + 4.3i along b and −0.11 + 5.4i along c. Depending on the polarisation, it reflects 28% along a, 21% along b and 33% along c, a contrast of 12 points.", "Between 0.5 and 5 eV, a small sphere of it in water absorbs with its most prominent peak at 1.53 eV, where its cross-section for each volume is 32 μm² per μm³ and ε is −2.5 + 4.3i for the polarisation that absorbs most. By 5 eV that cross-section has risen further, to 38. The sphere's plasmon needs ε₁ near −3.5 and a small ε₂.", "From 6.46 eV to 6.78 eV, ε₁ is negative for one polarisation and positive for another, and that is the widest of several such stretches. But to count as hyperbolic it has to be larger in size than ε₂ in both, and no such range is 0.05 eV wide. Within that stretch it comes nearest at 6.56 eV, where ε is 0.48 + 7.0i along a, −0.28 + 6.3i along b and 0.18 + 6.2i along c."]}, "run_times": {"this_property": ["r²SCAN single point with independent-particle optics (10 atoms, 336 k-points, 87 empty bands): 29 min on 16 vCPUs (AMD EPYC)."]}}